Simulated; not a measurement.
{"formula": "YPu2F8", "space_group": "C2/m", "property": "magnetic ground state among collinear orders", "method": {"name": "r²SCAN", "program": "dft", "known_error": "On compounds of Ce, Yb and the actinides in our tests, it told rightly whether a magnet has a net moment or is an antiferromagnet in 29 of 41, and gave moments to 30 of 43 that have no magnetic order."}, "notes": ["The moments are spins alone, and a site's is that within a sphere whose radius is about 0.4 of its atom's shortest bond.", "The values with spin–orbit coupling rest on a further run, with no atom moved and the spins started along c. All the others leave it out. A small change in an actinide's spin doesn't show that the coupling matters little.", "The polarisation is averaged over about 0.1 eV.", "A partly filled 5f shell has several states in r²SCAN, and a calculation can end in one that is up to 0.1 eV per atom above the lowest, with another gap and another ranking of the magnetic orders. In our tests, r²SCAN's volumes for metals with moments on plutonium ran from 6% too small to 10% too large.", "The moments on plutonium are the spins alone, without the orbital moment, which opposes the spin and is usually as large or larger. The real moments on plutonium, and their order, may be quite different, and in many such metals they vanish. With five 5f electrons plutonium's real moment is about 1 μB at most, and with six it is zero, so a larger spin here doesn't mean a larger real moment.", "Without a U, r²SCAN can turn an insulating oxide or halide with moments into a metal.", "r²SCAN can give a metal moments that are too large, or that the real one lacks, and can choose the wrong order."], "caution": "Some of these results are doubtful; see the notes after them.", "values": {"magnetic_order": "ferromagnetic", "kind_of_order_is_decided_in_this_method": false, "net_moment_μB_per_formula_unit": 11.0, "magnetisation_T": 0.69, "site_moments_μB": {"Pu": 4.77}, "spin_polarisation_at_fermi_level_percent": 100, "whole_band_gap_of_the_insulating_spin_eV": 7.7, "with_spin_orbit": {"sizes_of_spin_moments_μB": {"Pu": 4.61}, "net_spin_moment_μB_per_formula_unit": 10.73}, "without_it_on_the_same_k_points": {"sizes_of_spin_moments_μB": {"Pu": 4.77}, "net_spin_moment_μB_per_formula_unit": 11.0}, "list_of_orders": [{"order": "spins opposed in none of the Pu–Pu pairs at 3.99 Å, none at 4.07 Å, none at 4.35 Å and all at 6.30 Å", "energy_meV_per_magnetic_atom": 0.0}, {"order": "parallel spins", "energy_meV_per_magnetic_atom": 0}, {"order": "spins opposed in none of the Pu–Pu pairs at 3.99 Å, none at 4.07 Å, all at 4.35 Å and all at 6.30 Å", "energy_meV_per_magnetic_atom": 0.1}, {"order": "spins opposed in none of the Pu–Pu pairs at 3.99 Å, none at 4.07 Å, all at 4.35 Å and none at 6.30 Å", "energy_meV_per_magnetic_atom": 0.2}, {"order": "spins opposed in all of the Pu–Pu pairs at 3.99 Å, half at 4.07 Å, half at 4.35 Å and half at 6.30 Å", "energy_meV_per_magnetic_atom": 9.6}]}, "structure": {"cell": {"a": 12.929, "b": 3.99, "c": 7.368, "beta": 102.48}, "sites": [["Y", "2a", 0, 0, 0], ["Pu", "4i", 0.2349, 0, 0.7332], ["F", "4i", 0.0554, 0, 0.745], ["F", "4i", 0.1927, 0, 0.0735], ["F", "4i", 0.3067, 0, 0.447], ["F", "4i", 0.4249, 0, 0.8684]], "relaxed_in": "r²SCAN", "starting_structure": "a calculated one from the Alexandria database"}, "ground_state": {"method": "r²SCAN", "program": "dft", "energy_above_hull_meV_per_atom": 105}, "notes_on_the_results": {"notes": ["By their coarse meshes of k-points, the list's energies can be several meV off.", "The magnetic order is undecided, since the lowest states are too close to rank with confidence. One of them has opposed spins and no net moment, and the values are for another.", "This is the lowest state found from 13 collinear starts. The list's distances and energies, per Pu, are from rougher runs with fewer k-points, on the structure relaxed from parallel spins. With the full k-points, and relaxed only where that promised a gain, the best other state lies 0.1 meV per Pu higher. The list leaves out further states, from +2.4 up.", "The ground state's Fermi level lies about 0.1 eV above a gap of about 0.3 eV, with 1 electron between them for every 11 atoms, and about 0.2 eV below a gap of about 0.4 eV, with 1 hole between them for every 11 atoms. It is a half-metal, with its gap in the minority spin. DFT can miss strong correlation in the 5f bands of plutonium, so the real states at the Fermi level may be quite different."]}}